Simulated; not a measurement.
{"formula": "Co3Ni4Pd", "space_group": "C2/m", "property": "relaxed structure and formation energy", "method": {"name": "r²SCAN", "program": "dft", "known_error": "On magnetic metals in our tests, it missed measured formation enthalpies by 0.08 eV per atom and volumes by 2% on average. Its competing phases and elements may have used any of our builds. Put on one zero, their energies agreed within 0.13 meV per atom in nine of ten, but about one magnetic run in fifty ended in another state."}, "notes": ["A learned potential took the relaxation's first steps, and DFT finished it. No distortion of lower symmetry was looked for, except any that an order of spins or orbitals brings, so the crystal may be unstable against one.", "The hull is built from a list of measured and predicted phases of these elements, in the same method. Most of those were relaxed by a learned potential and then loosely by DFT, which in a few left the potential's cell as it was.", "In our tests the cohesive energies of 22 transition metals missed by 0.4 eV per atom on average, and a compound carries its elements' errors in proportion.", "The states at the Fermi level are averaged over about 0.1 eV.", "A label such as Co1 counts that element's sites, in the structure's order.", "The formation energy is relative to ferromagnetic fcc Co (lower in r²SCAN than its usual form), ferromagnetic fcc Ni and fcc Pd (ferromagnetic in r²SCAN, unlike the real metal; the moments lower that metal by about 10 meV per Pd atom).", "Our list of phases has no other structure of this formula, so none was compared.", "r²SCAN puts the magnetic metals Cr, Fe and Co too low in energy beside many of their compounds, so one that has been made can seem unstable, most of all where that element is among its competing phases. In our tests, the formation energies of CoSb, Co₂P, Zr₂Co, HfCo₂, FeGe, FeSi and Cr₃Si lay about 0.1 to 0.2 eV per atom above measured ones, but those of Pt's alloys with Cr or Fe (CrPt₃, FePt, FePt₃ and Fe₃Pt) lay about as far below.", "r²SCAN can give a metal moments that are too large, or that the real one lacks, and can choose the wrong order."], "structure": {"cell": {"a": 8.023, "b": 3.58, "c": 6.926, "beta": 115.36}, "sites": [["Co", "2a", 0, 0, 0], ["Co", "4i", 0.497, 0, 0.7635], ["Ni", "4i", 0.2481, 0, 0.3646], ["Ni", "4i", 0.2514, 0, 0.8822], ["Pd", "2c", 0, 0, 0.5]], "relaxed_in": "r²SCAN", "before_relaxation": {"source": "a calculated one from the Alexandria database", "space_group": "C2/m", "cell": {"a": 8.084, "b": 3.553, "c": 7.153, "beta": 116.04}, "sites": [["Co", "2a", 0, 0, 0], ["Co", "4i", 0.4978, 0, 0.762], ["Ni", "4i", 0.245, 0, 0.3637], ["Ni", "4i", 0.2535, 0, 0.8833], ["Pd", "2c", 0, 0, 0.5]]}}, "values": {"formation_energy_eV_per_atom": 0.025, "energy_above_hull_meV_per_atom": 47, "cohesive_energy_eV_per_atom": 4.59, "band_gap_eV": 0.0, "states_at_fermi_level_per_eV_per_atom": 0.85, "unenhanced_sommerfeld_coefficient_mJ_per_K2_per_mol_of_atoms": 2.0, "density_g_per_cm3": 9.57, "volume_Å3_per_atom": 11.24, "magnetic_order": "ferromagnetic", "kind_of_order_is_decided_in_this_method": true, "net_moment_μB_per_formula_unit": 8.93, "dimensions_of_bonding": 3, "is_polar": false, "nearest_neighbours_Å": {"Co–Co": 2.42, "Co–Ni": 2.42, "Ni–Pd": 2.54}, "neighbours": {"Co1": "4 Co at 2.42 Å and 8 Ni (2 at 2.46, 2 at 2.48 and 4 at 2.54 Å) [cuboctahedron]", "Co2": "8 Ni at 2.42 to 2.63 Å, 2 Co at 2.42 Å and 2 Pd at 2.56 Å [cuboctahedron]", "Ni1": "5 Co at 2.46 to 2.63 Å, 4 Ni (2 at 2.48 and 2 at 2.58 Å) and 3 Pd (1 at 2.54 and 2 at 2.56 Å) [cuboctahedron]", "Ni2": "7 Co at 2.42 to 2.57 Å, 4 Ni (2 at 2.43 and 2 at 2.48 Å) and 1 Pd at 2.55 Å [cuboctahedron]", "Pd": "8 Ni (2 at 2.54, 2 at 2.55 and 4 at 2.56 Å) and 4 Co at 2.56 Å [cuboctahedron]"}, "shortest_distances_of_other_pairs_Å": {"Pd–Pd": 3.58}, "lowest_mixture_of_other_formulas": [{"formula": "CoNi", "space_group": "Pmma", "share_of_atoms": 0.726, "formation_energy_eV_per_atom": -0.024, "structure_is_from": "our own calculations"}, {"formula": "NiPd3", "space_group": "P4/mmm", "share_of_atoms": 0.167, "formation_energy_eV_per_atom": -0.023, "structure_is_by_analogy": true}, {"formula": "CoNi8", "space_group": "I4/mmm", "share_of_atoms": 0.107, "formation_energy_eV_per_atom": -0.007, "structure_is_from": "Alexandria"}], "energy_above_that_mixture_meV_per_atom": 47}, "run_times": {"relaxation_and_ground_state": ["The learned potential PET-OMat, first guess at the structure, which DFT may not use (8 atoms): 6 s on 4 vCPUs (AMD EPYC).", "r²SCAN single point, 13 runs (8 atoms): from 17 s (400 k-points, light settings) to 57 s (400 k-points, spin-polarised, light settings) on 4 vCPUs (Intel Xeon), summing to 7.3 min.", "r²SCAN single point, 21 runs (spin-polarised): from 5 s (8 atoms, 480 k-points, light settings) to 59 s (32 atoms, 120 k-points, light settings) on 16 vCPUs, summing to 9.2 min.", "r²SCAN relaxation, 4 runs (spin-polarised): from 23 s (8 atoms, 480 k-points, 12 steps) to 2.4 min (16 atoms, 240 k-points, 7 steps) on 16 vCPUs, summing to 4.2 min.", "r²SCAN single point, 8 runs (16 atoms, spin-polarised, light settings): from 64 s (200 k-points) to 4.4 min (240 k-points) on 16 vCPUs, summing to 20 min.", "r²SCAN single point, 2 runs (16 atoms, 240 k-points, spin-polarised, light settings): 6.5 to 15 min each on 32 vCPUs.", "r²SCAN single point, with its SCF unconverged (16 atoms, 240 k-points, spin-polarised, light settings): 12 min on 16 vCPUs (Intel Xeon).", "r²SCAN single point with band energies, 2 runs (8 atoms, 960 k-points, bands at 318 k-points, spin-polarised): 17 to 36 s each on 16 vCPUs.", "Together these used 24 vCPU-hours."]}}